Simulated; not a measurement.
{"formula": "Sc3S4", "space_group": "C2/m", "property": "dilute substitutional solute", "of": {"solute": "La", "on_the_site_of": "Sc"}, "method": {"name": "r²SCAN supercell, relaxed in a fixed cell and corrected for its strain", "program": "dft", "known_error": "In pure non-magnetic metals, plain r²SCAN missed 22 measured heats of solution by 0.13 eV on average and up to 0.5, 32 changes of volume by 0.6 Å³ and up to 3.8, with transition metals' the worst, and 18 bindings with a vacancy by 0.07 eV and up to 0.2, and all three heats at saturation were 0.3 to 0.7 eV too high; no compound was checked."}, "notes": ["One atom of La took the place of one of Sc in a supercell of 56 atoms that repeats every 9.8 Å, and the atoms were relaxed in the fixed cell. Each of two unlike sites was calculated.", "An element's sites are numbered in the order in which the structure lists them."], "structure": {"cell": {"a": 12.216, "b": 3.68, "c": 6.402, "beta": 101.36}, "sites": [["Sc", "2a", 0, 0, 0], ["Sc", "4i", 0.245, 0, 0.742], ["S", "4i", 0.1302, 0, 0.3652], ["S", "4i", 0.3754, 0, 0.1214]], "relaxed_in": "r²SCAN", "starting_structure": "a guess, made by putting other elements into another crystal's structure, and relaxing or resizing it with learned potentials"}, "values": {"replaces": "Sc", "site": ["Sc", "2a", 0, 0, 0], "heat_of_solution_from_its_element_eV": -2.38, "chemical_potential_of_the_replaced_atom_for_that_heat_from_its_element_eV": -2.62, "heat_of_solution_at_saturation_eV": 1.09, "change_of_volume_Å3_per_solute_atom": 19.2}, "ground_state": {"method": "r²SCAN", "program": "dft", "energy_above_hull_meV_per_atom": 0, "magnetic_order": "none"}, "notes_on_the_results": {"notes": ["Its heat of solution on Sc1 is −2.38 eV, counted from double hcp La (space group P6_3/mmc), so dissolving it gives off heat. That is for the growth of the host that favours the solute most, with a chemical potential, counted from the element at 0 K, of −2.62 eV for Sc, in equilibrium with solid Sc₂S₃ from the Materials Project. The heat would be −2.16 eV on Sc2. At saturation the heat on Sc1 is 1.09 eV, with chemical potentials, counted from the elements at 0 K, of −2.97 eV for La and −2.12 eV for Sc, in equilibrium with solid Sc₅S₆ from Alexandria and solid LaScS₃ from the Materials Project. That heat depends on how stable solid Sc₅S₆ really is, for which only a predicted structure was used. The higher the heat at saturation, the less dissolves there. The other elements' sites weren't calculated, and may be cheaper.", "With the La on Sc1, relaxing moves the nearest atoms: 6 S by 0.17 Å outwards. The La stays on the site, and as nearest neighbours has 6 S at 2.73 to 2.77 Å. By the cell's stress and the host's bulk modulus, each atom of La would swell the crystal by 19.2 Å³, or 95% of a mean atom's volume. For the fixed cell's strain, 0.06 eV has been taken off its energy there. For a large misfit, larger cells changed the heats by up to 0.2 eV in our three tests, and may change them by more. This state has no moments, and no run started with one on the solute.", "On Sc2 the La would change the volume by +16.7 Å³, and has 6 S at 2.70 to 2.85 Å.", "No site between the atoms was calculated. Each cell was relaxed again after the La had been pushed 0.3 Å off its place, so that no symmetry could hold it. That gained no more than 0.02 eV. A lower form may still have been missed. Zero-point motion and the entropy of vibrations are left out."]}, "run_times": {"this_property": ["Choice of a supercell: 3 s on 16 vCPUs (AMD EPYC).", "r²SCAN single point, 7 runs: from 15 s (7 atoms, 1,176 k-points) to 99 s (56 atoms, 147 k-points) on 16 vCPUs, summing to 4.7 min.", "r²SCAN relaxation in a fixed cell, 6 runs (56 atoms, 18 k-points): from 20 s (5 steps) to 41 s (6 steps) on 16 vCPUs, summing to 3.3 min.", "Together these used 2.1 vCPU-hours.", "Its runs, timed or not, include those on the perfect crystal, but not any shared ones behind its elements' energies and its competing phases."]}}